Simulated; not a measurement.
{"formula": "Y3GaAl2", "space_group": "P-3m1", "property": "electric field gradients and quadrupole couplings", "method": {"name": "r²SCAN", "program": "dft", "known_error": "In our tests on 74 crystals, 83 quadrupole couplings of various elements lay typically 10% from the measured ones, and within 25% four times in five, though small ones can be far off."}, "notes": ["The gradients are for atoms at rest. Vzz is the tensor's principal value of largest size. A coupling is the size of eQVzz/h, for the isotope's tabulated quadrupole moment Q (Stone, IAEA, INDC(NDS)-0833, 2021). A site's number counts its element's sites in the structure's order."], "caution": "Some of these results are doubtful; see the notes after them.", "values": {"sites": {"Y1": {"Vzz_1e21_V_per_m2": 0.54, "asymmetry": 0.0}, "Y2": {"Vzz_1e21_V_per_m2": -0.3, "asymmetry": 0.0}, "Ga": {"Vzz_1e21_V_per_m2": 0.88, "asymmetry": 0.0, "isotope": "69Ga", "quadrupole_coupling_size_MHz": 3.65, "highest_NQR_line_MHz": 1.82}, "Al": {"Vzz_1e21_V_per_m2": -0.16, "asymmetry": 0.0, "Vzz_axis": "along c (towards a neighbouring Y)", "isotope": "27Al", "quadrupole_coupling_size_MHz": 0.579, "highest_NQR_line_MHz": 0.174}}}, "structure": {"cell": {"a": 5.073, "c": 6.222}, "sites": [["Y", "1a", 0, 0, 0], ["Y", "2d", "1/3", "2/3", 0.3422], ["Ga", "1b", 0, 0, 0.5], ["Al", "2d", "1/3", "2/3", 0.843]], "relaxed_in": "r²SCAN", "starting_structure": "a calculated one from the Alexandria database"}, "ground_state": {"method": "r²SCAN", "program": "dft", "energy_above_hull_meV_per_atom": 76, "magnetic_order": "none"}, "notes_on_the_results": {"notes": ["By Löwdin's projections, Al's p orbital along the axis of Vzz holds 0.77 electrons, and the two across it 0.76 each on average. These counts move charge from anions to cations, so they compare only between sites with like neighbours, and to about 0.03 electron. In our tests an imbalance of under 0.2 electron followed the gradient poorly.", "At Y1, Y2 and Ga, a coarser mesh of k-points may change the gradient by up to a quarter, or by 0.04 × 10²¹ V/m² where it is small."]}, "run_times": {"this_property": ["r²SCAN single point with electric field gradients (6 atoms, 3,328 k-points): 6 s on 16 vCPUs (AMD EPYC).", "r²SCAN single point with electric field gradients (6 atoms, 1,690 k-points): 12 s on 4 vCPUs (AMD EPYC).", "r²SCAN single point (6 atoms, 800 k-points): 10 s on 4 vCPUs (AMD EPYC).", "Together these used 3.1 vCPU-minutes."]}}